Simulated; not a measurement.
{"formula": "SrMg2ZnIn", "space_group": "I4mm", "property": "plasma frequency and Fermi velocity", "method": {"name": "r²SCAN", "program": "The DFT code and BoltzTraP2 26.3.1", "known_error": "In our tests on 28 metals, its plasma frequencies missed the measured ones by 13% in the median and were mostly too high, most of all in the magnets Fe and FeSn, at 1.7 and 2.6 times the measured."}, "notes": ["BoltzTraP2 interpolated the bands from 387 irreducible k-points. The sums over the Fermi surface are at 300 K, without spin–orbit coupling. The plasma frequency is Drude's, unscreened. All electrons are taken to have one mean free path λ, which isn't calculated. Correlations that make electrons heavier are left out."], "values": {"plasma_frequency_eV": 5.8, "rms_fermi_velocity_1e5_m_per_s": 7.36, "resistivity_times_mean_free_path_1e-16_ohm_m2": 11.1, "lowest_plasma_frequency_eV": 5.75, "highest_plasma_frequency_eV": 5.9, "resistivity_times_mean_free_path_along_best_axis_1e-16_ohm_m2": 10.8, "resistivity_times_mean_free_path_along_worst_axis_1e-16_ohm_m2": 11.9}, "structure": {"cell": {"a": 4.577, "c": 12.431}, "sites": [["Sr", "2a", 0, 0, 0], ["Mg", "4b", 0, 0.5, 0.2395], ["Zn", "2a", 0, 0, 0.6077], ["In", "2a", 0, 0, 0.3912]], "relaxed_in": "r²SCAN", "starting_structure": "a calculated one from the Open Quantum Materials Database"}, "ground_state": {"method": "r²SCAN", "program": "dft", "energy_above_hull_meV_per_atom": 34, "magnetic_order": "none"}, "notes_on_the_results": {"notes": ["The plasma frequency is 5.75 eV in the ab plane and 5.90 along c, with a root mean square of 5.80. On their own k-mesh, these sums have 0.62 states per eV and atom at the Fermi level.", "The resistivity times λ is 10.8 × 10⁻¹⁶ Ω m² in the ab plane and 11.9 along c, with a harmonic mean of 11.1."]}, "run_times": {"this_property": ["r²SCAN single point with band energies, 4 runs (5 atoms, 400 k-points): from 11 s (bands at 65 k-points) to 25 s (bands at 320 k-points) on 4 vCPUs (AMD EPYC), summing to 74 s.", "r²SCAN single point with band energies (5 atoms, 400 k-points, bands at 387 k-points): 8 s on 16 vCPUs (AMD EPYC).", "BoltzTraP2, band interpolation and Boltzmann transport, 3 runs (5 atoms, 5 bands): from 9 s (65 irreducible k-points) to 9 s (387 irreducible k-points) on 4 vCPUs (AMD EPYC), summing to 27 s.", "Together these used 8.9 vCPU-minutes."]}}